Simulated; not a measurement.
{"formula": "BaPtBi2", "space_group": "Cmmm", "property": "Bader charges", "method": {"name": "r²SCAN+rVV10, with Bader's analysis of the density", "program": "our DFT code", "known_error": "In our tests on over 100 crystals, our DFT code's and VASP's mean charges of an element differed by 0.01 e in the median, and by about 0.3 e at most, in perchlorates, where our DFT code's match a calculation with all the electrons."}, "notes": ["A Bader charge is not an oxidation state: in a salt it's usually smaller, and in an alloy it also counts how the atoms share the space.", "Our own script averages the atoms' charges, and gives any maximum of the density on a bond between two like atoms of a non-metal or metalloid to those atoms.", "Electrons between the atoms, as in an electride, count as an atom's unless the density has a maximum there.", "The values leave out spin–orbit coupling."], "values": {"mean_charges_e": {"Ba": 1.27, "Pt": -0.99, "Bi": -0.14}, "mean_basin_volumes_Å3": {"Ba": 27.9, "Pt": 28.1, "Bi": 33.3}}, "structure": {"cell": {"a": 6.278, "b": 8.891, "c": 4.395}, "sites": [["Ba", "2a", 0, 0, 0], ["Pt", "2b", 0.5, 0, 0], ["Bi", "4j", 0, 0.3099, 0.5]], "relaxed_in": "r²SCAN+rVV10", "starting_structure": "a calculated one from the Alexandria database"}, "ground_state": {"method": "r²SCAN+rVV10", "program": "our DFT code", "energy_above_hull_meV_per_atom": 12, "magnetic_order": "none"}, "notes_on_the_results": {"notes": ["The remaining notes are on the crystal's structure and ground state.", "The crystal lies 12 meV per atom above another structure of this formula, one built by analogy with a form of BaPtAs₂, in space group Cmcm."]}, "run_times": {"this_property": ["Our DFT code, r²SCAN+rVV10 single point with Bader charges (4 atoms, 1,872 k-points): 11 s on 16 vCPUs (AMD EPYC)."]}}